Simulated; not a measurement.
{"formula": "Pd2Pt3Ag", "space_group": "P-3m1", "property": "magnetic ground state among collinear orders", "method": {"name": "r²SCAN", "program": "dft", "known_error": "On metals with no moment on V to Ni or in an f shell in our tests, it told rightly whether a magnet has a net moment or is an antiferromagnet in 4 of 7, gave moments to 7 of 18 that have no magnetic order, and made weak magnets' moments several times too large. Its competing phases and elements may have used any of our builds. Put on one zero, their energies agreed within 0.13 meV per atom in nine of ten, but about one magnetic run in fifty ended in another state."}, "notes": ["The moments are spins alone, and a site's is that within a sphere whose radius is about 0.4 of its atom's shortest bond.", "A label such as Pt1 counts that element's sites, in the structure's order.", "The values with spin–orbit coupling rest on a further run, with no atom moved and the spins started along c. All the others leave it out."], "caution": "Some of these results are doubtful; see the notes after them.", "values": {"magnetic_order": "ferromagnetic", "kind_of_order_is_decided_in_this_method": false, "net_moment_μB_per_formula_unit": 1.41, "magnetisation_T": 0.18, "site_moments_μB": {"Pd": 0.4, "Pt1": 0.38, "Pt2": 0.14}, "spin_polarisation_at_fermi_level_percent": -41, "with_spin_orbit": {"sizes_of_spin_moments_μB": {"Pd": 0.0, "Pt": 0.0}, "net_spin_moment_μB_per_formula_unit": 0.0}, "without_it_on_the_same_k_points": {"sizes_of_spin_moments_μB": {"Pd": 0.44, "Pt": {"from": 0.17, "to": 0.43}}, "net_spin_moment_μB_per_formula_unit": 1.59}, "list_of_orders": [{"order": "parallel spins", "energy_meV_per_magnetic_atom": 0}, {"order": "the ground state's order", "energy_meV_per_magnetic_atom": 2.2}, {"order": "no moments", "energy_meV_per_magnetic_atom": 4.0}]}, "structure": {"cell": {"a": 2.767, "c": 13.944}, "sites": [["Pd", "2d", "1/3", "2/3", 0.1634], ["Pt", "1a", 0, 0, 0], ["Pt", "2d", "1/3", "2/3", 0.6715], ["Ag", "1b", 0, 0, 0.5]], "relaxed_in": "r²SCAN", "starting_structure": "a calculated one from the Open Quantum Materials Database"}, "ground_state": {"method": "r²SCAN", "program": "dft", "energy_above_hull_meV_per_atom": 11}, "notes_on_the_results": {"notes": ["By their coarse meshes of k-points, the list's energies can be several meV off.", "The polarisation is averaged over about 0.1 eV, and is negative since it favours the minority spin.", "The magnetic order is undecided, since the lowest states are too close to rank with confidence. One of them has opposed spins and no net moment, and the values are for another. DFT often gives a metal weak moments that the real one lacks, so this one's may not be real.", "This is the lowest state found from 23 collinear starts. The list's distances and energies, per magnetic atom, are from rougher runs with fewer k-points, on the structure relaxed from parallel spins. With the two compared states relaxed and with the full k-points, the best other state lies 1.9 meV per magnetic atom higher. The atoms that count as magnetic here are all of the Pd and 1/3 of the Pt.", "Its states at the Fermi level have no value with spin–orbit coupling, since the ground state and the further runs with it and without it don't all have the same net moment, which may or may not be the coupling's doing.", "The moments vanish in a run with spin–orbit coupling, so the magnetic order that is given may exist only without it."]}}